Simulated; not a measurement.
{"property": "adsorption energy", "adsorbate": "F", "adsorbate_name": "fluorine atom", "adsorbate_formula": "F", "surface": "TiN(111), with a full layer of O in the places of the next N", "series": ["Adsorption of single atoms on TiN(111), with a full layer of O in the places of the next N, changing the element", "Adsorption of the radicals CH3, NH2, OH and F on TiN(111), with a full layer of O in the places of the next N, changing the element", "Adsorption of F on TiN(111), changing how the surface is ended"], "definition": "The energy of the slab with one adsorbate, less those of the relaxed clean slab and the free adsorbate, so that a negative one means binding. It has no zero-point, thermal or spin–orbit term.", "method": "Plane-wave PAW DFT, with a dipole correction and Gaussian smearing of 0.2 eV, extrapolated to none. r²SCAN+rVV10 relaxed the slabs at a cutoff of 570 eV with a shifted 2×2 mesh, and their energies are single points with a shifted 3×3 mesh. rev-vdW-DF2, vdW-DF2 and RPBE each relaxed the lowest structure and its references again, with no search of its own (so a looser form may be lower in it) and with the slab scaled to its own lattice, at 510 eV (570 for vdW-DF2). The free adsorbate is in a box, at Γ with 0.01 eV of smearing. The DFT code's cutoffs are the middle of a smooth edge, and its single points have its search for lower electronic states. The slab's runs have no spin, and that with the adsorbate was tested for a magnetic state.", "slab": "The slab was cut from the bulk crystal, with 7 atomic layers, of which 4 are Ti. The lowest 3 are held at the bulk's places. A held layer of O covers its back. Its cell has 48 Ti, 36 N and 24 O, and one adsorbate on one side, which is 1.08 per nm².", "search": "The learned potential PET-MAD with D3 and another learned potential proposed poses from 128 starts and 8 further moves. DFT took a few steps in 4 trials, and went on to relax 1. The search didn't look for reactions with the surface or for sites beneath it, which may lie lower. Starts were put in contact, so a barrier may lie between the gas and a structure here.", "known_errors": "This sort of face wasn't checked against measurements. On others r²SCAN+rVV10 mostly bound small adsorbates too strongly, with mean errors of 23% for atoms, radicals and CO on bare metals, 31% for other molecules there and 41% on bare conducting compounds. Against the RPA on its own structures, on Cu, Ru, Mo and TiN, r²SCAN+rVV10 bound molecules more strongly by 0.42 eV on average (44%, in 38 cases), and atoms and radicals by 0.45 eV (12%, in 17). rev-vdW-DF2 did so by 21% and 13%. In 70 random cases, two searches that were at least as thorough as this one differed by over 0.05 eV in five (by up to 1.2 eV, or about 50%), and in a sixth only one of them found a minimum with the molecule whole. So a lower structure is missed in a few per cent or more. In 25 cases, 1.3 to 2 times the area moved the energy by 0.02 eV on average (1%), and 0.19 at most. On ten metallic faces two more held layers moved CO's and O's energies by 0.06 eV on average (2%), and by 0.13 at most.", "notes": ["The full, ordered layer is an idealised ending."], "adsorption_energy_eV": {"r²SCAN+rVV10": -5.09, "rev-vdW-DF2": -5.13, "vdW-DF2": -5.71, "RPBE": -5.07}, "the_same_from_half_of_F2_eV": {"r²SCAN+rVV10": -4.23, "rev-vdW-DF2": -3.95, "vdW-DF2": -4.79, "RPBE": -4.09}, "in_r²SCAN+rVV10": {"geometry": {"about": "A bond here is a distance within 0.4 Å of the sum of two covalent radii, or 0.3 Å with H.", "binding": "It is bonded to 1 Ti of the surface. Within the slab 3 Ti–N bonds opened.", "bonds_to_the_surface": {"adsorbate F to surface Ti (which had 3 N and 3 O among its neighbours)": {"ang": [1.75], "bond_index_ICOBI": [0.93]}}, "height_of_its_lowest_F_over_the_outermost_O_ang": 2.48, "largest_move_in_the_slab_but_for_H_ang": {"Ti": 1.68}, "shortest_distance_to_its_periodic_images_ang": 10.35}, "parts_of_the_energy_eV": {"straining_the_slab": 1.65, "joining_the_two_in_those_shapes": -6.74}, "rVV10's_term_within_the_whole_eV": 0.05, "bader_charges_e": {"net_on_the_adsorbate's_atoms": -0.61, "at_its_closest_bonds_before_and_after": {"surface Ti (which had 3 N and 3 O among its neighbours)": [2.09, 2.3]}}, "work_function_clean_and_covered_eV": [5.64, 5.6], "d_band_centre_of_the_clean_site_from_the_fermi_level_eV": {"Ti": 0.69}, "moments_muB": {"free_adsorbate": 1.0, "clean_slab": 0.0, "slab_with_the_adsorbate": 0.0, "of_which_on_the_adsorbate_by_hirshfeld": 0.0}, "vibrations": {"about": "Harmonic and unscaled. The slab is fixed but for atoms bonded to the adsorbate (unless 6.5 or more times as heavy as their partner), so some modes are partly the slab's. The zero-point change is with all of it fixed. The adsorbed list has only modes with over 12% of their kinetic energy on the adsorbate. Modes against the surface are rough, and those under 100 cm⁻¹ aren't listed.", "adsorbed_per_cm": [768], "change_of_zero_point_energy_on_adsorption_eV": 0.06}, "structure": {"about": "In Å, from the slab's nearest atom, with z along the outward normal.", "cell_ang": [[10.347, 0.0, 0.0], [-5.174, 8.961, 0.0], [0.0, 0.0, 26.0]], "adsorbate": ["F 0.00 0.00 1.75"], "nearest_atoms_of_the_slab": ["Ti 0.00 0.00 0.00", "O 1.73 0.00 -0.63", "O -0.86 -1.49 -0.63", "O -0.86 1.50 -0.63", "O 1.72 -2.99 -0.75", "O -3.45 0.00 -0.75", "O 1.72 2.99 -0.75", "Ti 2.54 -1.47 -1.77", "Ti -2.54 1.46 -1.77", "Ti 0.02 -2.93 -1.77", "N 0.89 1.54 -2.97", "N -1.78 0.00 -2.97", "N 0.89 -1.55 -2.97"]}}, "as_the_other_functionals_relaxed_it": {"rev-vdW-DF2": {"lattice_longer_by_percent": 0.1, "bond_from_its_F_to_Ti_ang": 1.76}, "vdW-DF2": {"lattice_longer_by_percent": 2.5, "bond_from_its_F_to_Ti_ang": 1.79}, "RPBE": {"lattice_longer_by_percent": 1.2, "bond_from_its_F_to_Ti_ang": 1.78}}, "orbital_levels_from_the_vacuum_eV": {"about": "An empty level within 1.2 eV of the vacuum is left out.", "r²SCAN+rVV10": {"free_adsorbate": {"highest_filled": -10.74, "lowest_empty": -8.07}}}, "runs_below": "They are those on the slab with its adsorbate, and any that ran out of memory. The references' had like inputs, and are left out with their warnings. The first steps were stopped after six on purpose, which the DFT code can call a failure.", "run_times": ["relaxations with a learned potential, and not DFT (109 atoms): 11 s on one shared H100.", "search for poses with the learned potential PET-MAD-S 1.6.0 and D3 (109 atoms): 627 s on 16 vCPUs (AMD EPYC).", "r²SCAN+rVV10 first steps from several poses in the DFT code (109 atoms): 559 s on 8 vCPUs (AMD EPYC).", "r²SCAN+rVV10 forces at displaced structures, for vibrations, in the DFT code (109 atoms): 725 s on 8 vCPUs (AMD EPYC).", "r²SCAN+rVV10 single point (109 atoms): 908 s on 16 vCPUs (AMD EPYC).", "rev-vdW-DF2 relaxation (109 atoms): 112 s on 8 vCPUs (AMD EPYC).", "rev-vdW-DF2 single point (109 atoms): 98 s on 8 vCPUs (AMD EPYC).", "vdW-DF2 relaxation (109 atoms): 146 s on 8 vCPUs (AMD EPYC).", "vdW-DF2 single point (109 atoms): 140 s on 8 vCPUs (AMD EPYC).", "RPBE relaxation (109 atoms): 106 s on 8 vCPUs (AMD EPYC).", "RPBE single point (109 atoms): 94 s on 8 vCPUs (AMD EPYC)."]}